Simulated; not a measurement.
{"formula": "Sr2ZnTiS5", "space_group": "Cmc2_1", "property": "spin–orbit splittings at the band edges", "method": {"name": "r²SCAN with spin–orbit coupling", "program": "dft", "known_error": "In our tests on 11 semiconductors with no atom heavier than tellurium, r²SCAN's split-off energies were typically 5% under the measured ones (in Carrier and Wei, arXiv:cond-mat/0403409), while its gaps are usually too narrow, and its spin splittings have had only one test against measurement (Sakano et al., arXiv:1205.3005)."}, "notes": ["The bands, and so the gap, were made self-consistent with spin–orbit coupling, with no atom moved.", "Coordinates of k are in the reciprocal axes of the conventional cell."], "caution": "Some of these results are doubtful; see the notes after them.", "values": {"r²SCAN_gap_without_the_coupling_eV": 0.66, "r²SCAN_gap_with_the_coupling_eV": 0.65, "valence_top_at": "near k = (0.01, 0.04, 0)", "conduction_bottom_at": "zone-boundary point k = (0, 1, 0)", "valence_spin_splitting_meV": 7, "valence_spin_splitting_coefficient_α_eV_Å": 0.17, "conduction_spin_splitting_meV": 0, "conduction_spin_splitting_coefficient_α_eV_Å": "under 0.05"}, "structure": {"cell": {"a": 3.819, "b": 17.134, "c": 12.116}, "sites": [["Sr", "4a", 0, 0.1098, 0], ["Sr", "4a", 0, 0.1277, 0.38], ["Zn", "4a", 0, 0.4404, 0.2387], ["Ti", "4a", 0, 0.2139, 0.6689], ["S", "4a", 0, 0.0677, 0.6341], ["S", "4a", 0, 0.2829, 0.0357], ["S", "4a", 0, 0.3015, 0.3066], ["S", "4a", 0, 0.3501, 0.6837], ["S", "4a", 0, 0.4998, 0.4037]], "relaxed_in": "r²SCAN", "starting_structure": "a calculated one from the Alexandria database"}, "ground_state": {"method": "r²SCAN", "program": "dft", "energy_above_hull_meV_per_atom": 50, "magnetic_order": "none"}, "notes_on_the_results": {"notes": ["r²SCAN's gap with the coupling, 0.65 eV, is well under HSE06's with spin–orbit coupling, 1.27, which can make the spin splittings many times too large.", "Without the coupling, the valence edge at Γ has three levels within 211 meV. With it, the second pair of levels there lies 38 meV lower than the first, and the third 230 meV lower. The closest fit to one threefold level has a split-off energy of 59 meV. That doesn't count as a value, since unrelated levels can fit an energy so far under their spread by chance.", "Without the coupling, the conduction edge isn't a threefold level that lies clear of the other bands, so it gets no split-off energy.", "Spins at the valence edge: the band's two branches lie 7.2 meV apart. The edge lies 0.028 Å⁻¹ from Γ, where time reversal makes them meet, and under 1 meV higher than the band there. Near Γ they part by 2αk, with a linear coefficient α of 0.17 eV Å along [1 0 0] and next to nothing across it. The spins keep mostly to one axis, along [0 1 0]. Their component along it makes up 99% of their squared length, with each direction of k weighted by its splitting squared. But the spin–orbit field that splits the branches keeps less to one axis than the spins do, since they follow it more fully along some axes than along others. The field's share, which is the largest α² over the sum of α² along α's three principal axes, is 95%, and counts as the overall share. Rashba's pattern makes up 38% of the spins' squared length, with the same weights.", "Spins at the conduction edge: the band's two branches lie within 1 meV of each other. Near the zone-boundary point k = (0, 1, 0) they have no splitting that is linear in k, or one with a coefficient under 0.05 eV Å. The fit gives about 0.008, which is too small to be resolved here.", "The remaining notes are on the crystal's structure and ground state.", "At its size, the gap in r²SCAN is typically 20 to 40% too narrow, by our tests, and can be under half the real one."]}, "run_times": {"this_property": ["r²SCAN+SOC single point with band energies (18 atoms, 81 k-points, with a search for the band edges over many further k-points): 2.0 min on 16 vCPUs (AMD EPYC)."]}}